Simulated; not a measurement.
{"formula": "Na6PdCl8", "space_group": "Fm-3m", "property": "electric field gradients and quadrupole couplings", "method": {"name": "r²SCAN", "program": "dft", "known_error": "In our tests on 74 crystals, none a known magnet or with a U, 83 quadrupole couplings lay typically 10% from the measured ones, but small ones can be far off, and in four salts with nearly degenerate d orbitals Fe's Mössbauer splittings were mostly 1.6 to 3 times too large."}, "notes": ["The gradients are for atoms at rest. Vzz is the tensor's principal value of largest size. A coupling is the size of eQVzz/h, for the isotope's tabulated quadrupole moment Q (Stone, IAEA, INDC(NDS)-0833, 2021). A site's number counts its element's sites in the structure's order.", "The gradients are those of the magnetic state, whose order, uneven filling of the orbitals or slight distortion can give a site a gradient or an asymmetry that the structure's symmetry forbids. Where it makes a site's atoms differ, the largest is given. An NQR line leaves out the hyperfine field of that order, which would split it.", "The remaining notes are on the crystal's structure and ground state.", "r²SCAN can choose the wrong magnetic order, or give one to a crystal that really has none."], "caution": "The crystal's structure or ground state is in some doubt; see the notes after the results.", "structure": {"cell": {"a": 11.149}, "sites": [["Na", "24d", 0, 0.25, 0.25], ["Pd", "4a", 0, 0, 0], ["Cl", "8c", 0.25, 0.25, 0.25], ["Cl", "24e", 0.2296, 0, 0]], "relaxed_in": "r²SCAN", "starting_structure": "a calculated one from the Alexandria database"}, "values": {"sites": {"Na": {"Vzz_1e21_V_per_m2": 0.26, "asymmetry": 0.53, "isotope": "23Na", "quadrupole_coupling_size_MHz": 0.649, "highest_NQR_line_MHz": 0.34}, "Pd": {"Vzz_1e21_V_per_m2": 0.0}, "Cl1": {"Vzz_1e21_V_per_m2": 0.0}, "Cl2": {"Vzz_1e21_V_per_m2": 8.1, "asymmetry": 0.0, "Vzz_axis": "along ⟨100⟩ (towards a neighbouring Pd)", "isotope": "35Cl", "quadrupole_coupling_size_MHz": 16.0, "highest_NQR_line_MHz": 8.0}}}, "ground_state": {"method": "r²SCAN", "program": "dft", "energy_above_hull_meV_per_atom": 15, "magnetic_order": "antiferromagnetic"}, "notes_on_the_results": {"notes": ["By Löwdin's projections, Cl2's p orbital along the axis of Vzz holds 1.80 electrons, and the two across it 1.93 each on average. These counts move charge from anions to cations, so they compare only between sites with like neighbours, and to about 0.03 electron. In our tests an imbalance of under 0.2 electron followed the gradient poorly.", "The remaining notes are on the crystal's structure and ground state.", "Without a U, the gap in r²SCAN of a compound with moments on an open d shell can be several times too narrow."]}, "run_times": {"this_property": ["r²SCAN single point with electric field gradients (30 atoms, 64 k-points, spin-polarised): 12 s on 16 vCPUs (AMD EPYC).", "r²SCAN single point (30 atoms, 64 k-points, spin-polarised): 15 s on 16 vCPUs (AMD EPYC).", "Together these used 7.2 vCPU-minutes."]}}